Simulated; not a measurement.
{"formula": "Ta2Ni3Se8", "space_group": "Pbam", "property": "infrared spectrum", "method": {"name": "r²SCAN, from the harmonic vibrations at Γ and the Born charges", "program": "dft", "known_error": "In our tests of r²SCAN on 200 measured infrared and Raman lines of 41 crystals, half of the frequencies were within 1.6% and nine in ten within 7%, soft ones worst, but no intensity was compared with a measurement."}, "notes": ["By symmetry, the optical modes are 12Ag + 12B1g + 6B2g + 6B3g, seen in Raman spectra alone; 6B1u + 13B2u + 13B3u, seen in infrared spectra alone; and 7Au, seen in neither.", "Only a few kinds of bond are examined in naming a mode's motion, so it may also stretch others.", "The lines are at their harmonic, transverse frequencies. Stability away from Γ wasn't calculated. Intensities are areas, averaged over directions and for a mole of the formula as it's written. A relative one has the largest as 100, and is null where symmetry forbids the line. Brackets give the direction of the field that is absorbed. Only the main shares of the kinetic energy are given.", "The values leave out spin–orbit coupling."], "structure": {"cell": {"a": 10.811, "b": 14.972, "c": 3.47}, "sites": [["Ni", "2a", 0, 0, 0], ["Ni", "4g", 0.1502, 0.2718, 0], ["Ta", "4h", 0.19, 0.8743, 0.5], ["Se", "4g", 0.0145, 0.8445, 0], ["Se", "4g", 0.2145, 0.0013, 0], ["Se", "4h", 0.075, 0.3638, 0.5], ["Se", "4h", 0.2308, 0.7081, 0.5]], "relaxed_in": "r²SCAN", "starting_structure": "a calculated one from the Materials Project"}, "values": {"infrared_active_lines": 32, "strongest_line_cm-1": 213, "its_intensity_km_per_mol": 216, "total_intensity_km_per_mol": 702, "highest_polar_longitudinal_frequency_cm-1": 308, "lines": [{"frequency_cm-1": 23, "symmetry": "B2g", "relative_intensity": null, "raman_active": true, "kinetic_energy": "Se 55%, Ta 35%"}, {"frequency_cm-1": 29, "symmetry": "Ag", "relative_intensity": null, "raman_active": true, "kinetic_energy": "Se 57%, Ta 28%, Ni 16%"}, {"frequency_cm-1": 38, "symmetry": "B3g", "relative_intensity": null, "raman_active": true, "kinetic_energy": "Se 55%, Ta 34%"}, {"frequency_cm-1": 44, "symmetry": "Au", "relative_intensity": null, "raman_active": false, "kinetic_energy": "Se 52%, Ta 34%"}, {"frequency_cm-1": 53, "symmetry": "B1g", "relative_intensity": null, "raman_active": true, "kinetic_energy": "Se 58%, Ta 25%, Ni 17%"}, {"frequency_cm-1": 56, "symmetry": "B3u (∥ a)", "relative_intensity": 0, "raman_active": false, "kinetic_energy": "Se 74%, Ni 24%"}, {"frequency_cm-1": 58, "symmetry": "B2u (∥ b)", "relative_intensity": 0, "raman_active": false, "kinetic_energy": "Se 58%, Ta 29%"}, {"frequency_cm-1": 62, "symmetry": "Ag", "relative_intensity": null, "raman_active": true, "kinetic_energy": "Se 46%, Ta 43%"}, {"frequency_cm-1": 63, "symmetry": "B3u (∥ a)", "relative_intensity": 4, "raman_active": false, "kinetic_energy": "Se 50%, Ta 41%"}, {"frequency_cm-1": 67, "symmetry": "Au", "relative_intensity": null, "raman_active": false, "kinetic_energy": "Se 68%, Ni 20%"}, {"frequency_cm-1": 70, "symmetry": "B3g", "relative_intensity": null, "raman_active": true, "kinetic_energy": "Se 67%, Ta 18%, Ni 15%"}, {"frequency_cm-1": 71, "symmetry": "B2u (∥ b)", "relative_intensity": 1, "raman_active": false, "kinetic_energy": "Se 72%, Ni 22%"}, {"frequency_cm-1": 77, "symmetry": "B1g", "relative_intensity": null, "raman_active": true, "kinetic_energy": "Se 63%, Ta 25%"}, {"frequency_cm-1": 78, "symmetry": "B2g", "relative_intensity": null, "raman_active": true, "kinetic_energy": "Se 67%, Ta 17%, Ni 16%"}, {"frequency_cm-1": 82, "symmetry": "B1u (∥ c)", "relative_intensity": 9, "raman_active": false, "kinetic_energy": "Se 65%, Ni 21%"}, {"frequency_cm-1": 89, "symmetry": "Ag", "relative_intensity": null, "raman_active": true, "kinetic_energy": "Se 63%, Ta 27%"}, {"frequency_cm-1": 90, "symmetry": "B1g", "relative_intensity": null, "raman_active": true, "kinetic_energy": "Ta 51%, Se 43%"}, {"frequency_cm-1": 111, "symmetry": "Au", "relative_intensity": null, "raman_active": false, "kinetic_energy": "Ni 87%"}, {"frequency_cm-1": 111, "symmetry": "B1u (∥ c)", "relative_intensity": 45, "raman_active": false, "kinetic_energy": "Ni 86%"}, {"frequency_cm-1": 115, "symmetry": "B2u (∥ b)", "relative_intensity": 0, "raman_active": false, "kinetic_energy": "Se 61%, Ta 21%, Ni 18%"}, {"frequency_cm-1": 117, "symmetry": "B3u (∥ a)", "relative_intensity": 14, "raman_active": false, "kinetic_energy": "Se 66%, Ni 22%"}, {"frequency_cm-1": 129, "symmetry": "B2u (∥ b)", "relative_intensity": 26, "raman_active": false, "kinetic_energy": "Se 52%, Ta 34%"}, {"frequency_cm-1": 130, "symmetry": "B3u (∥ a)", "relative_intensity": 0, "raman_active": false, "kinetic_energy": "Se 61%, Ni 21%, Ta 18%"}, {"frequency_cm-1": 147, "symmetry": "B2g", "relative_intensity": null, "raman_active": true, "kinetic_energy": "Se 100%"}, {"frequency_cm-1": 147, "symmetry": "B2u (∥ b)", "relative_intensity": 11, "raman_active": false, "kinetic_energy": "Se 62%, Ni 31%"}, {"frequency_cm-1": 150, "symmetry": "B1g", "relative_intensity": null, "raman_active": true, "kinetic_energy": "Se 52%, Ni 25%, Ta 23%"}, {"frequency_cm-1": 150, "symmetry": "Au", "relative_intensity": null, "raman_active": false, "kinetic_energy": "Se 100%"}, {"frequency_cm-1": 151, "symmetry": "B1u (∥ c)", "relative_intensity": 0, "raman_active": false, "kinetic_energy": "Se 100%"}, {"frequency_cm-1": 152, "symmetry": "B3g", "relative_intensity": null, "raman_active": true, "kinetic_energy": "Se 100%"}, {"frequency_cm-1": 159, "symmetry": "B3u (∥ a)", "relative_intensity": 11, "raman_active": false, "kinetic_energy": "Se 53%, Ta 28%, Ni 19%"}, {"frequency_cm-1": 161, "symmetry": "Ag", "relative_intensity": null, "raman_active": true, "kinetic_energy": "Se 55%, Ta 27%, Ni 18%"}, {"frequency_cm-1": 162, "symmetry": "Ag", "relative_intensity": null, "raman_active": true, "kinetic_energy": "Se 95%"}, {"frequency_cm-1": 163, "symmetry": "B1u (∥ c)", "relative_intensity": 0, "raman_active": false, "kinetic_energy": "Se 100%"}, {"frequency_cm-1": 164, "symmetry": "B3g", "relative_intensity": null, "raman_active": true, "kinetic_energy": "Se 100%"}, {"frequency_cm-1": 165, "symmetry": "Au", "relative_intensity": null, "raman_active": false, "kinetic_energy": "Se 100%"}, {"frequency_cm-1": 165, "symmetry": "B1g", "relative_intensity": null, "raman_active": true, "kinetic_energy": "Se 98%"}, {"frequency_cm-1": 166, "symmetry": "B2g", "relative_intensity": null, "raman_active": true, "kinetic_energy": "Se 100%"}, {"frequency_cm-1": 175, "symmetry": "B3u (∥ a)", "relative_intensity": 7, "raman_active": false, "kinetic_energy": "Se 92%"}, {"frequency_cm-1": 185, "symmetry": "B2u (∥ b)", "relative_intensity": 2, "raman_active": false, "kinetic_energy": "Se 91%"}, {"frequency_cm-1": 187, "symmetry": "B1g", "relative_intensity": null, "raman_active": true, "kinetic_energy": "Se 95%"}, {"frequency_cm-1": 190, "symmetry": "Ag", "relative_intensity": null, "raman_active": true, "kinetic_energy": "Se 94%"}, {"frequency_cm-1": 197, "symmetry": "Ag", "relative_intensity": null, "raman_active": true, "kinetic_energy": "Se 70%, Ni 29%"}, {"frequency_cm-1": 198, "symmetry": "B3u (∥ a)", "relative_intensity": 0, "raman_active": false, "kinetic_energy": "Ni 63%, Se 37%"}, {"frequency_cm-1": 199, "symmetry": "B1g", "relative_intensity": null, "raman_active": true, "kinetic_energy": "Se 98%"}, {"frequency_cm-1": 199, "symmetry": "B2u (∥ b)", "relative_intensity": 0, "raman_active": false, "kinetic_energy": "Ni 63%, Se 36%", "motion": "stretches Ni–Se"}, {"frequency_cm-1": 200, "symmetry": "B1g", "relative_intensity": null, "raman_active": true, "kinetic_energy": "Ni 62%, Se 36%", "motion": "stretches Ni–Se"}, {"frequency_cm-1": 200, "symmetry": "Ag", "relative_intensity": null, "raman_active": true, "kinetic_energy": "Se 65%, Ni 34%"}, {"frequency_cm-1": 202, "symmetry": "B3g", "relative_intensity": null, "raman_active": true, "kinetic_energy": "Se 52%, Ta 48%"}, {"frequency_cm-1": 203, "symmetry": "B2g", "relative_intensity": null, "raman_active": true, "kinetic_energy": "Se 52%, Ta 48%"}, {"frequency_cm-1": 213, "symmetry": "Au", "relative_intensity": null, "raman_active": false, "kinetic_energy": "Se 54%, Ta 41%"}, {"frequency_cm-1": 213, "symmetry": "B1u (∥ c)", "relative_intensity": 100, "raman_active": false, "kinetic_energy": "Se 54%, Ta 41%"}, {"frequency_cm-1": 233, "symmetry": "B2u (∥ b)", "relative_intensity": 14, "raman_active": false, "kinetic_energy": "Se 53%, Ta 35%"}, {"frequency_cm-1": 237, "symmetry": "B3u (∥ a)", "relative_intensity": 10, "raman_active": false, "kinetic_energy": "Se 70%, Ta 23%"}, {"frequency_cm-1": 238, "symmetry": "B1g", "relative_intensity": null, "raman_active": true, "kinetic_energy": "Se 82%, Ta 16%"}, {"frequency_cm-1": 238, "symmetry": "B2u (∥ b)", "relative_intensity": 0, "raman_active": false, "kinetic_energy": "Se 96%"}, {"frequency_cm-1": 241, "symmetry": "B3u (∥ a)", "relative_intensity": 0, "raman_active": false, "kinetic_energy": "Se 77%"}, {"frequency_cm-1": 243, "symmetry": "Ag", "relative_intensity": null, "raman_active": true, "kinetic_energy": "Se 75%, Ta 22%"}, {"frequency_cm-1": 246, "symmetry": "B1g", "relative_intensity": null, "raman_active": true, "kinetic_energy": "Se 72%, Ta 25%"}, {"frequency_cm-1": 252, "symmetry": "Ag", "relative_intensity": null, "raman_active": true, "kinetic_energy": "Se 77%, Ta 17%", "motion": "stretches Ni–Se"}, {"frequency_cm-1": 260, "symmetry": "B2u (∥ b)", "relative_intensity": 19, "raman_active": false, "kinetic_energy": "Se 68%, Ta 28%"}, {"frequency_cm-1": 261, "symmetry": "B3u (∥ a)", "relative_intensity": 21, "raman_active": false, "kinetic_energy": "Se 71%, Ta 28%"}, {"frequency_cm-1": 262, "symmetry": "Ag", "relative_intensity": null, "raman_active": true, "kinetic_energy": "Se 70%, Ta 30%"}, {"frequency_cm-1": 267, "symmetry": "B1g", "relative_intensity": null, "raman_active": true, "kinetic_energy": "Se 70%, Ta 28%"}, {"frequency_cm-1": 278, "symmetry": "B3g", "relative_intensity": null, "raman_active": true, "kinetic_energy": "Ni 74%, Se 26%", "motion": "stretches Ni–Se"}, {"frequency_cm-1": 278, "symmetry": "Au", "relative_intensity": null, "raman_active": false, "kinetic_energy": "Ni 74%, Se 26%", "motion": "stretches Ni–Se"}, {"frequency_cm-1": 278, "symmetry": "B2g", "relative_intensity": null, "raman_active": true, "kinetic_energy": "Ni 74%, Se 26%", "motion": "stretches Ni–Se"}, {"frequency_cm-1": 278, "symmetry": "B1u (∥ c)", "relative_intensity": 8, "raman_active": false, "kinetic_energy": "Ni 74%, Se 26%", "motion": "stretches Ni–Se"}, {"frequency_cm-1": 286, "symmetry": "B2u (∥ b)", "relative_intensity": 0, "raman_active": false, "kinetic_energy": "Ni 63%, Se 35%", "motion": "stretches Ni–Se"}, {"frequency_cm-1": 287, "symmetry": "B3u (∥ a)", "relative_intensity": 4, "raman_active": false, "kinetic_energy": "Ni 64%, Se 34%", "motion": "stretches Ni–Se"}, {"frequency_cm-1": 298, "symmetry": "B3u (∥ a)", "relative_intensity": 0, "raman_active": false, "kinetic_energy": "Ni 71%, Se 29%", "motion": "stretches Ni–Se"}, {"frequency_cm-1": 302, "symmetry": "Ag", "relative_intensity": null, "raman_active": true, "kinetic_energy": "Ni 65%, Se 33%", "motion": "stretches Ni–Se"}, {"frequency_cm-1": 303, "symmetry": "B2u (∥ b)", "relative_intensity": 0, "raman_active": false, "kinetic_energy": "Ni 71%, Se 29%", "motion": "stretches Ni–Se"}, {"frequency_cm-1": 303, "symmetry": "B1g", "relative_intensity": null, "raman_active": true, "kinetic_energy": "Ni 65%, Se 33%", "motion": "stretches Ni–Se"}, {"frequency_cm-1": 305, "symmetry": "B2u (∥ b)", "relative_intensity": 0, "raman_active": false, "kinetic_energy": "Ni 65%, Se 31%", "motion": "stretches Ni–Se"}, {"frequency_cm-1": 307, "symmetry": "B3u (∥ a)", "relative_intensity": 16, "raman_active": false, "kinetic_energy": "Ni 63%, Se 33%", "motion": "stretches Ni–Se"}]}, "ground_state": {"method": "r²SCAN", "program": "dft", "energy_above_hull_meV_per_atom": 0, "magnetic_order": "none"}, "notes_on_the_results": {"notes": ["The Born charges, as means over directions and each element's atoms, are −0.59 for Ni, 3.19 for Ta and −0.57 for Se. A line's dipole needn't follow from the mean Born charges, since their principal values run from −1.89 to 0.32 for Ni, from 1.03 to 4.45 for Ta and from −1.39 to 0.38 for Se.", "The remaining notes are on the crystal's structure and ground state.", "At its size, the gap in r²SCAN is typically 20 to 40% too narrow, by our tests, and can be under half the real one."]}, "run_times": {"this_property": ["r²SCAN DFPT Γ-point phonons, permittivity and Born charges with their ground state (26 atoms, 72 k-points, further k-points of its own for the field's response): 7.3 min on 16 vCPUs (AMD EPYC)."]}}